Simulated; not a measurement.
{"formula": "MgCu4In", "space_group": "F-43m", "property": "Raman spectrum", "method": {"name": "harmonic modes at Γ, from force constants by perturbation theory in r²SCAN", "program": "The DFT code, with our own scripts for the modes and their symmetries", "known_error": "In our tests on 8 metals, half of 23 measured Raman lines were met within 2.1%, but three were 13 to 15% off."}, "notes": ["The lines' areas aren't calculated.", "The k-points can move a metal's low modes far: in our tests a denser mesh raised one by half in one metal, and made a large imaginary one real in another."], "caution": "Some of these results are doubtful; see the notes after them.", "structure": {"cell": {"a": 6.987}, "sites": [["Mg", "4a", 0, 0, 0], ["Cu", "16e", 0.6253, 0.6253, 0.6253], ["In", "4c", 0.25, 0.25, 0.25]], "relaxed_in": "r²SCAN", "starting_structure": "a calculated one from the Materials Project"}, "values": {"lines_allowed_by_symmetry": 5, "strongest_line_cm-1": null, "strongest_line_percent_of_area": null, "strongest_line_efficiency_1e-9_per_cm_per_sr": null, "total_efficiency_1e-9_per_cm_per_sr": null, "lines": [{"frequency_cm-1": 117, "symmetry": "T2", "kinetic_energy_and_motion": "In 65%, Cu 34%"}, {"frequency_cm-1": 167, "symmetry": "E", "kinetic_energy_and_motion": "Cu 100%"}, {"frequency_cm-1": 211, "symmetry": "T2", "kinetic_energy_and_motion": "Mg 66%, Cu 29%"}, {"frequency_cm-1": 227, "symmetry": "T2", "kinetic_energy_and_motion": "Cu 73%, Mg 27%"}, {"frequency_cm-1": 306, "symmetry": "A1", "kinetic_energy_and_motion": "Cu 100%"}], "optical_modes_by_where_symmetry_allows_them": {"Raman": "A1 + E", "Raman and infrared": "3T2", "neither Raman nor infrared": "T1"}}, "ground_state": {"method": "r²SCAN", "program": "dft", "energy_above_hull_meV_per_atom": 0, "magnetic_order": "none"}, "notes_on_the_results": {"notes": ["In r²SCAN the crystal has no gap, so any laser would be in resonance.", "A separate calculation of its harmonic spectrum, by frozen waves, found no imaginary mode at its own wavevectors."]}, "run_times": {"this_property": ["r²SCAN DFPT Γ-point phonons with their ground state (6 atoms, 1,024 k-points): 3.9 min on 16 vCPUs (AMD EPYC)."]}}